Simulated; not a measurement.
{"formula": "LaPtGe2", "space_group": "Cmcm", "property": "phonon-limited electrical resistivity", "method": {"name": "Harmonic phonons and their coupling to the electrons by linear response in r²SCAN, without spin–orbit coupling, and then the Boltzmann equation, whose result our own script scales to the converged plasma energy", "program": "dft", "known_error": "In our tests it gave 0.35 to 1.6 times the measured resistivities of 37 compounds, and typically 0.85 times."}, "notes": ["The mesh of phonons stands for a supercell 13 Å wide. The electrons' smearing of 0.4 eV, with which the phonons were calculated, can hide a weak charge-density wave. For the sums over the Fermi surface, the phonons and their coupling were interpolated onto a much denser mesh.", "The resistivity that is given without an axis is the inverse of the conductivity's mean over directions, the mean free path is a mean too, and the plasma energy a root mean square.", "Spin–orbit coupling is left out, which may matter with Pt.", "In our tests on 20 superconductors, λ in r²SCAN was typically 1.5 times the value inferred from experiment."], "caution": "Some of these results are doubtful; see the notes after them.", "values": {"resistivity_300K_microohm_cm": 29, "resistivity_by_axis_300K_microohm_cm": {"a": 22, "b": 61, "c": 25}, "resistivity_rise_300K_percent_per_K": 0.35, "resistivity_77K_microohm_cm": 5.8, "resistivity_of_8nm_wire_along_best_of_three_axes_300K_microohm_cm": 36, "current_weighted_mean_free_path_300K_nm": 6.4, "drude_lifetime_300K_fs": 8.7, "electronic_thermal_conductivity_by_wiedemann_franz_300K_W_per_m_K": 25, "plasma_energy_eV": 4.4, "plasma_energy_by_axis_eV": {"a": 5.1, "b": 3.0, "c": 4.8}, "root_mean_square_fermi_speed_1e6_m_per_s": 0.67, "states_of_both_spins_at_fermi_level_per_eV_per_atom": 0.35, "electron_phonon_coupling_lambda": 0.51, "transport_electron_phonon_coupling": 0.51, "phonon_energy_below_which_half_of_the_transport_coupling_lies_meV": 11, "phonon_energy_below_which_half_of_the_resistivity_at_77K_lies_meV": 9.8}, "structure": {"cell": {"a": 4.43, "b": 17.271, "c": 4.431}, "sites": [["La", "4c", 0, 0.1086, 0.25], ["Pt", "4c", 0, 0.3203, 0.25], ["Ge", "4c", 0, 0.4635, 0.25], ["Ge", "4c", 0, 0.7499, 0.25]], "relaxed_in": "r²SCAN", "starting_structure": "a calculated one from the Open Quantum Materials Database"}, "ground_state": {"method": "r²SCAN", "program": "dft", "energy_above_hull_meV_per_atom": 0, "magnetic_order": "none"}, "notes_on_the_results": {"notes": ["In μΩ cm, the resistivity is 1207 times the transport coupling, λ_tr, over the square of the plasma energy in eV, times 0.98 for how fully 300 K excites the phonons, and times 0.95 for the rest: the current favours the states that scatter least, and the bands change within kT of the Fermi level. The rise with temperature and the value at 77 K are by Ziman's formula, which at 77 K lay 10 to 80% above the full Boltzmann equation in our tests.", "The wire is a square one along a, the best of three directions at right angles, whose walls scatter every electron diffusely. Wires in other directions may differ: in our two tests on cubic metals, they gave up to 7% more in NiAl, and about twice as much in ReO₃.", "The mean free path isn't scaled to the converged plasma energy, and its convergence with the mesh for the Fermi surface wasn't checked. With an eighth of the points on the mesh for the Fermi surface, the resistivity comes out 2% lower, and changes by up to 2% along single directions, and the wire's differs by 1%. The full mesh's density of states is within 3% of the converged one. The phonons' own mesh wasn't refined. The phonons were calculated directly at none of the wavevectors that would double the primitive cell, so an instability there could be missed.", "The remaining notes are on the crystal's structure and ground state.", "Learned potentials relaxed some other structures of this formula and put them higher, and DFT didn't calculate them, so one may still be lower."]}, "run_times": {"this_property": ["r²SCAN single point, 2 runs (8 atoms): 6 s (75 k-points) and 17 s (540 k-points) on 4 vCPUs (AMD EPYC).", "r²SCAN relaxation (8 atoms, 280 k-points, 2 steps): 9 s on 16 vCPUs (AMD EPYC).", "r²SCAN DFPT electron–phonon coupling with its ground state, Boltzmann resistivity and Eliashberg equations (8 atoms, 405 k-points, 15-point q-mesh, 3,240-point fine k- and q-mesh): 17 min on 60 vCPUs (AMD EPYC).", "Together these used 17 vCPU-hours."]}}